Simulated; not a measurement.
{"formula": "Ni4PdAlP", "space_group": "P4/mmm", "property": "band gap", "method": {"name": "HSE06, without phonons or spin–orbit coupling", "program": "dft", "known_error": "In our tests HSE06 closed several narrow gaps, of up to 0.3 eV, and an optical one of 0.75 eV. A zero can also be false where the real crystal has a lower symmetry."}, "structure": {"cell": {"a": 3.617, "c": 6.359}, "sites": [["Ni", "4i", 0, 0.5, 0.298], ["Pd", "1a", 0, 0, 0], ["Al", "1c", 0.5, 0.5, 0], ["P", "1b", 0, 0, 0.5]], "relaxed_in": "r²SCAN", "starting_structure": "a calculated one from the Open Quantum Materials Database"}, "values": {"band_gap_eV": 0.0}, "ground_state": {"method": "r²SCAN", "program": "dft", "energy_above_hull_meV_per_atom": 0, "band_gap_eV": 0.0, "magnetic_order": "none"}, "run_times": {"this_property": ["HSE06 single point with band energies (7 atoms, 216 k-points, bands at 8 k-points): 19 s on 16 vCPUs (AMD EPYC)."]}}